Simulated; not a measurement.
{"formula": "Sc2MgPd4Al", "space_group": "P4/mmm", "property": "surface energy and work function", "of": {"face": "(1 0 1)", "termination": "half a plane of MgAl, with 2 Pd at 0.92 Å beneath it as cut"}, "method": {"name": "r²SCAN on a slab", "program": "dft", "known_error": "In our r²SCAN tests, work functions were 0.2 eV too low on average and up to 0.7 (37 faces of 16 crystals), and five elements' mean surface energies within 21% of measurement; compounds' are untested."}, "notes": ["The surface stress is rough: in our test on one face of a metal, it went from 0.8 to 1.9 N/m with the mesh and the thickness.", "The cut leaves half of one plane on each side, and a face that ends in a whole plane can have very different values.", "The slab is bare and stoichiometric. A learned potential (PET-OMat) chose its cut and starting positions, from which r²SCAN relaxed it. A reconstruction may have been missed, and no other thickness was tried."], "structure": {"cell": {"a": 4.531, "c": 6.386}, "sites": [["Sc", "1a", 0, 0, 0], ["Sc", "1d", 0.5, 0.5, 0.5], ["Mg", "1b", 0, 0, 0.5], ["Pd", "4i", 0, 0.5, 0.2416], ["Al", "1c", 0.5, 0.5, 0]], "relaxed_in": "r²SCAN", "starting_structure": "a calculated one from the Open Quantum Materials Database", "slab": {"atoms": 48, "thickness_A": 11.1, "surface_cell": {"a": 7.83, "b": 9.06, "gamma": 90.0}}}, "values": {"surface_energy_J_per_m2": 1.56, "work_function_eV": 4.05, "tensile_surface_stress_averaged_over_directions_N_per_m": 0.5, "outer_atoms_move_out_from_slab_middle_A": {"Mg": -0.01, "Al": -0.33}}, "ground_state": {"method": "r²SCAN", "program": "dft", "energy_above_hull_meV_per_atom": 3, "magnetic_order": "none"}, "notes_on_the_results": {"notes": ["The cut breaks 16.9 Pd–Pd (3.09 to 3.30 Å), 11.3 Mg–Pd (2.80 Å), 11.3 Pd–Al (2.74 Å), 11.3 Sc–Pd (2.74 to 2.80 Å), 8.5 Sc–Al (3.19 to 3.20 Å) and 8.5 Sc–Mg (3.19 to 3.20 Å) bonds per nm², for the two new faces together.", "Another cut of this face gives 1.52 J/m², as the mean of its two sides.", "Another cut of this face gives 1.49 J/m², as the mean of its two sides."]}, "run_times": {"this_property": ["The learned potential PET-OMat, first guess at the structure, which DFT may not use (8 atoms): 15 s on 4 vCPUs (AMD EPYC).", "The learned potential PET-OMat, screening and relaxations of candidate slabs, 4 runs (at most 112 atoms): from 24 s (1 face) to 2.6 min (13 faces) on 16 vCPUs (AMD EPYC), summing to 4.1 min.", "r²SCAN relaxation in a fixed cell, 7 runs (cell with vacuum): from 16 s (16 atoms, 64 k-points, 4 steps) to 2.6 min (48 atoms, 20 k-points, 5 steps) on 16 vCPUs, summing to 7.7 min.", "r²SCAN single point, 9 runs: from 8 s (16 atoms, 891 k-points) to 84 s (48 atoms, 42 k-points, cell with vacuum) on 16 vCPUs, summing to 6.5 min.", "r²SCAN single point, 4 runs: from 37 s (8 atoms, 1,584 k-points) to 86 s (8 atoms, 1,512 k-points) on 4 vCPUs (Intel Xeon), summing to 4.4 min.", "Together these used 5.2 vCPU-hours.", "These runs were for 7 cuts of its faces together."]}}